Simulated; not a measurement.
{"formula": "BiSbTe3", "space_group": "R3m", "property": "Seebeck coefficient against doping and temperature", "of": {"carriers": "electrons"}, "method": {"name": "Boltzmann equation at a constant relaxation time, on r²SCAN's bands with spin–orbit coupling and without rVV10", "program": "The DFT code and BoltzTraP2 26.3.1", "known_error": "In our tests on six undoped semimetals at 300 K, it had the wrong sign in four, and missed the measured coefficients by 9 to 177 μV/K. In later tests with the DFT code on ScAs and WSi₂, whose bands overlap by over 1 eV, it had the right signs, and missed their small coefficients by up to 7 μV/K. In our tests on 18 doped crystals with gaps under 1 eV in r²SCAN, it missed 76 measured coefficients by 24 μV/K in the median, and nine in ten by under 100. Our checks add no k-points between the lines that a note describes, so a value can occasionally be off by several times what they show, above all where many bands cross near an edge, as in a supercell."}, "notes": ["Each mass is that of one parabolic band with as many electrons and the same conductivity or Seebeck coefficient. Those are of the electrons alone, and count the undoped crystal's own among them.", "The values without an axis are for grains of all orientations side by side.", "While one sign of carrier conducts, the coefficient depends on how the relaxation time changes with energy, and not on its length. The second set of values has scattering in proportion to the density of states, which in doped crystals missed measurements by more, nearly always falling short, and sometimes had the wrong sign.", "Doping only moves the Fermi level in the static crystal's bands, which is crude at 10²¹ per cm³. Phonon drag and polarons are left out, and whether the crystal can be so doped or so heated isn't calculated.", "The remaining notes are on the crystal's structure and ground state.", "Without spin–orbit coupling, the gap in r²SCAN+rVV10 of a compound of Pb, Bi or Po can be far wider than the real one, as it is in PbTe and Bi₂Te₃.", "With spin–orbit coupling a gap in r²SCAN+rVV10 is usually too narrow, so it needn't be nearer the real one than the gap without."], "caution": "Some of these results are doubtful; see the notes after them.", "values": {"net_doping_per_cm3": [1e+18, 1e+19, 1e+20, 1e+21], "seebeck_coefficient_microvolt_per_K": {"300 K": [-22, -166, -55, null], "600 K": [20, -27, -97, -63], "900 K": [19, 2, -98, -92]}, "seebeck_coefficient_with_scattering_by_density_of_states_microvolt_per_K": {"300 K": [37, -84, -46, null], "600 K": [-34, -54, -65, 11], "900 K": [-57, -60, -65, 11]}, "seebeck_coefficient_by_axis_microvolt_per_K": {"a": {"300 K": [-39, -170, -55, null], "600 K": [-1, -46, -97, -54], "900 K": [-1, -17, -100, -79]}, "c": {"300 K": [106, -111, -54, null], "600 K": [161, 115, -96, -108], "900 K": [145, 128, -69, -147]}}, "conductivity_over_relaxation_time_1e18_per_ohm_m_s": {"300 K": [0.94, 1.7, 11, null], "600 K": [4.0, 4.2, 11, 61], "900 K": [8.3, 8.4, 12, 60]}, "conductivity_over_relaxation_time_by_axis_1e18_per_ohm_m_s": {"a": {"300 K": [1.2, 2.4, 16, null], "600 K": [5.3, 5.5, 15, 76], "900 K": [11, 11, 16, 73]}, "c": {"300 K": [0.34, 0.44, 2.4, null], "600 K": [1.6, 1.5, 2.4, 31], "900 K": [3.5, 3.3, 3.4, 32]}}, "undoped_seebeck_coefficient_microvolt_per_K": {"300 K": 19, "600 K": 26, "900 K": 21}, "undoped_seebeck_coefficient_with_scattering_by_density_of_states_microvolt_per_K": {"300 K": 53, "600 K": -32, "900 K": -56}, "undoped_seebeck_coefficient_by_axis_microvolt_per_K": {"a": {"300 K": 1, "600 K": 4, "900 K": 0}, "c": {"300 K": 140, "600 K": 165, "900 K": 147}}, "undoped_conductivity_over_relaxation_time_1e18_per_ohm_m_s": {"300 K": 0.94, "600 K": 4.0, "900 K": 8.3}, "undoped_conductivity_over_relaxation_time_by_axis_1e18_per_ohm_m_s": {"a": {"300 K": 1.2, "600 K": 5.3, "900 K": 11}, "c": {"300 K": 0.37, "600 K": 1.6, "900 K": 3.5}}, "undoped_carriers_of_each_sign_per_cm3": {"300 K": 2.6e+18, "600 K": 1.7e+19, "900 K": 4.5e+19}, "fermi_level_above_the_conduction_band_bottom_eV": {"300 K": [-0.02, 0.02, 0.14, null], "600 K": [-0.01, 0.0, 0.13, 0.5], "900 K": [0.01, 0.02, 0.11, 0.47]}, "conductivity_mass_in_electron_masses": {"300 K": [0.18, 0.18, 0.25, null], "600 K": [0.23, 0.23, 0.27, 0.46], "900 K": [0.27, 0.28, 0.3, 0.47]}, "seebeck_mass_in_electron_masses": {"300 K": [0.5, 0.5, 0.4, null], "600 K": [0.45, 0.45, 0.42, 1.1], "900 K": [0.46, 0.46, 0.48, 1.1]}, "highest_power_factor_over_relaxation_time_1e10_W_per_m_K2_s": {"300 K": 6.7, "600 K": 24, "900 K": 50}, "doping_at_that_power_factor_per_cm3": {"300 K": 3e+19, "600 K": 1e+21, "900 K": 1e+21}, "seebeck_coefficient_at_that_power_factor_microvolt_per_K": {"300 K": -134, "600 K": -63, "900 K": -92}, "with_a_coefficient_of_at_least_100_microvolt_per_K": {"highest_power_factor_over_relaxation_time_1e10_W_per_m_K2_s": {"600 K": 10, "900 K": 34}, "doping_at_that_power_factor_per_cm3": {"600 K": 9e+19, "900 K": 5e+20}, "seebeck_coefficient_at_that_power_factor_microvolt_per_K": {"600 K": -101, "900 K": -100}}, "gap_of_these_bands_eV": 0.04}, "structure": {"cell": {"a": 4.338, "c": 31.251}, "sites": [["Bi", "3a", 0, 0, 0], ["Sb", "3a", 0, 0, 0.2046], ["Te", "3a", 0, 0, 0.3893], ["Te", "3a", 0, 0, 0.6006], ["Te", "3a", 0, 0, 0.8181]], "relaxed_in": "r²SCAN+rVV10", "starting_structure": "a calculated one from the Materials Project"}, "ground_state": {"method": "r²SCAN+rVV10", "program": "dft", "energy_above_hull_meV_per_atom": 2, "magnetic_order": "none"}, "notes_on_the_results": {"notes": ["The undoped crystal's own electrons and holes change the coefficient by 10 μV/K or more up to 10¹⁹ per cm³ at 300 K, up to 10¹⁹ at 600 K and up to 10²⁰ at 900 K, and the second set's often at heavier doping and lower temperature too. Those values, of which some even have their sign reversed, hang on the gap, and on giving electrons and holes the same relaxation time. r²SCAN usually makes a gap too narrow. HSE06 gives these bands a gap of 0.06 eV.", "The bands have a gap of 0.04 eV, against a gap of 0.51 eV without spin–orbit coupling. A narrow gap or an overlap can change much with the method, and these results with it.", "Within 0.3 eV of their bottom, the conduction bands have minima at a point near k = (0, 0, 0.62) (2 valleys), at a point near k = (0, 0.07, 1.15) (6 valleys, with one spin, 0.02 eV higher) and at a point near k = (0.1, 0.1, 0) (6 valleys, with one spin, 0.30 eV higher). Here k is in the reciprocal axes of the conventional cell. Valleys with a barrier of under 15 meV between them count as one. Where the coupling parts the spins, a valley that is named for a point may lie beside it. Where two bands cross, the interpolation can make the crossing look like a valley.", "The sums count the calculated bands' states within 1.2 eV of the band edges, with BoltzTraP2's limit on the Fermi function's argument (fd._FD_XMAX) set to 60. For the second set, our script finds the mean squared velocity at each energy in bins of 0.005 meV, on up to eight randomly shifted k-meshes.", "BoltzTraP2 interpolated the bands from 2,201 k-points that symmetry leaves distinct, and misses further points near the edges by about 1 meV. The crystal's lattice planes lie up to 10.4 Å apart, so each k-point near a band edge was put on a line of 16 across the zone, at right angles to those planes. As a check, the sums were repeated with lines of half as many, and with a Fourier series that is smoother from one line to the next, and on a coarser mesh of the interpolated bands, each time with other random shifts. That changes the given tables of Seebeck coefficients and conductivities by 4% or less, with a coefficient's size taken as at least 86 μV/K and at most 500.", "The undoped values hang on the gap, and the coefficient above all on the assumption that electrons and holes have the same relaxation time. At 600 and 900 K the two sets disagree even in its sign, so the bands alone don't settle it.", "A null Seebeck coefficient at one doping is where the Fermi level would lie over 0.5 eV beyond the gap, which wasn't calculated.", "The highest power factor is sought among the dopings of 10¹⁷ to 10²¹ per cm³ that give the coefficient the carriers' own sign, and leave the Fermi level within 0.5 eV of the gap. At 600 and 900 K it is still rising at one of those limits. At 600 and 900 K its coefficient is under 100 μV/K in size, so the carriers' own conduction of heat would leave a poor thermoelectric."]}, "run_times": {"this_property": ["r²SCAN single point, 2 runs (5 atoms): 9 s (64 k-points) and 10 s (338 k-points) on 4 vCPUs.", "r²SCAN single point with band energies, 3 runs (5 atoms, 144 k-points): from 8 s (bands at 14 k-points) to 15 s (bands at 88 k-points) on 4 vCPUs (AMD EPYC), summing to 31 s.", "r²SCAN+SOC single point with band energies, 4 runs (5 atoms, 121 k-points): from 13 s (bands at 42 k-points) to 37 s (bands at 197 k-points) on 16 vCPUs (AMD EPYC), summing to 1.7 min.", "r²SCAN+SOC single point with band energies, 7 runs (5 atoms, 121 k-points): from 2.6 min (bands at 244 k-points) to 14 min (bands at 243 k-points) on 4 vCPUs (Intel Xeon), summing to 71 min.", "BoltzTraP2, band interpolation and Boltzmann transport, 3 runs (5 atoms, 14 bands): from 90 s to 4.1 min (both of those: 2,201 irreducible k-points) on 4 vCPUs (AMD EPYC), summing to 7.8 min.", "BoltzTraP2, band interpolation and Boltzmann transport (5 atoms, 14 bands, 2,201 irreducible k-points): 87 s on 16 vCPUs (AMD EPYC).", "BoltzTraP2, band interpolation and search for valleys (5 atoms, 14 bands, 502 irreducible k-points): 31 s on 4 vCPUs (AMD EPYC).", "Together these used 6.2 vCPU-hours."]}}